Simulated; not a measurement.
{"material": "monolayer GaS on Mo(110)", "family": "contacts to monolayer semiconductors", "design": {"channel": "GaS", "contact": "Mo", "face": null}, "system": "monolayer GaS on Mo(110)", "channel": "GaS", "contact": "Mo", "contact_structure": "bcc", "contact_face": "(110)", "method": "One unstrained sheet on a slab of the contact, relaxed in r²SCAN+rVV10 by our DFT code, with 0.1 eV of Gaussian smearing, from a structure that the learned potential PET-MAD had chosen and relaxed. The free sheet's HSE06 band edges, with spin–orbit shifts from r²SCAN in VASP, are placed by the electrostatic potential at the sheet's innermost atoms. The values are the cells' weighted mean.", "check_against_measurements": {"summary": "Against published spectra of 18 monolayers on clean conductors (such as those of Bruix et al.), hole barriers were 0.20 eV off (root mean square, and 0.64 at worst), and the change from one channel to another 0.13 eV off, while three monolayer transistors' electron barriers (Xing et al. and Liu et al.) were 0.16 to 0.63 eV under the calculated ones. The change from one contact to another is much less sure: in those spectra it was 0.23 eV off, no better than predicting no change (0.20), and in devices, mostly of thicker flakes that were calculated as one sheet, it was 0.34 eV off against 0.42, a gain that rests on one laboratory's series, with only 5 of 14 large calculated changes measured at half their size or more. One more measured contact gave no result, as its relaxation didn't settle. A later comparison, with one spectrum each of MoSSe, WSSe, PtTe₂, phosphorene, arsenene and PbI₂ (such as that of Sakano et al.), was worse: their hole barriers were 0.38 eV off (0.73 for phosphorene), and a change of channel 0.41 eV, against 0.73 for predicting none. Beyond those, only the dichalcogenides of Mo and W, PtSe₂, InSe and GaSe were compared. The other properties, the metallic compounds and most of the other contacts weren't.", "properties": {"electron barrier": {"bar": "missed, with an error of 0.23 eV in a change of contact in spectra, against 0.20 for predicting no change, though it met the bar in devices and, over all the spectra, for a change of channel", "least_change_taken_as_resolved": "0.45 eV"}, "hole barrier": {"bar": "missed, with an error of 0.23 eV in a change of contact in spectra, against 0.20 for predicting no change, though it met the bar in devices and, over all the spectra, for a change of channel", "least_change_taken_as_resolved": "0.45 eV"}}, "failed": {"a barrier's change between two contacts, against spectra": "an error in a change of 0.23 eV, against a bar of 0.40 and 0.20 for predicting no change, though it beat that against devices"}}, "limits": "This is an ideal, clean and static contact to an undoped sheet, unlike a metal that is evaporated straight onto one. The free sheet's edges are moved rigidly, which leaves out the contact's screening of the gap and the mixing of their states. Barriers read from transistors can be far lower. Only pure Fe, Co and Ni have spin, and no charge density wave is looked for, though a contact's free top layer can relax into one. The sheet can shift one thin slab's work function by up to about 0.3 eV.", "caution": "Some of these results are doubtful; see the notes after them.", "definitions": "The electron barrier is the sheet's conduction edge less the Fermi level, and the hole barrier the Fermi level less its valence edge. The spacing is between the two facing planes of atoms. The work of separation parts the two without letting either relax.", "free_sheet": {"structure": "GaSe type", "lattice_A": [3.576, 3.576], "ionisation_energy_eV": 6.808, "electron_affinity_eV": 3.534}, "values": {"electron_barrier_eV": 0.849, "hole_barrier_eV": 2.426, "work_function_of_slab_underside_eV": 4.701, "vacuum_level_change_on_adding_sheet_eV": -0.305, "rigid_work_of_separation_J_per_m2": 1.348, "spacing_between_outer_planes_A": 2.29}, "cells": [{"contact_thickness": "4 planes", "contact_strains": [0.0054, -0.0149], "area_A2": 55.37, "weight": 0.5, "values": {"electron_barrier_eV": 0.859, "hole_barrier_eV": 2.415, "work_function_of_slab_underside_eV": 4.703, "vacuum_level_change_on_adding_sheet_eV": -0.297, "rigid_work_of_separation_J_per_m2": 1.35, "spacing_between_outer_planes_A": 2.289}, "largest_force_eV_per_A": 0.015, "structure_from_learned_potential": {"cell_A": [[0.0, 6.194, 0.0], [-8.94, -3.097, 0.0], [0.0, 0.0, 27.714]], "symbols": ["Ga", "Ga", "S", "S", "Ga", "Ga", "S", "S", "Ga", "Ga", "S", "S", "Ga", "Ga", "S", "S", "Ga", "Ga", "S", "S", "Mo", "Mo", "Mo", "Mo", "Mo", "Mo", "Mo", "Mo", "Mo", "Mo", "Mo", "Mo", "Mo", "Mo", "Mo", "Mo", "Mo", "Mo", "Mo", "Mo", "Mo", "Mo", "Mo", "Mo", "Mo", "Mo", "Mo", "Mo", "Mo", "Mo", "Mo", "Mo"], "positions_A": [[-13.02, 2.614, 19.544], [-13.005, 2.637, 17.047], [-12.967, 4.631, 20.714], [-12.952, 4.652, 15.631], [-9.358, 2.613, 19.545], [-9.35, 2.635, 17.046], [-9.415, 4.632, 20.711], [-9.399, 4.654, 15.631], [-11.192, 5.613, 19.55], [-11.175, 5.516, 17.058], [-11.19, 7.74, 20.529], [-11.178, 7.689, 16.09], [-5.793, 2.574, 19.617], [-5.731, 2.545, 17.123], [-5.826, 4.655, 20.675], [-5.896, 4.618, 15.989], [-7.647, 5.672, 19.616], [-7.683, 5.646, 17.122], [-7.615, 7.751, 20.677], [-7.519, 7.716, 15.984], [-6.65, -1.555, 13.599], [-4.476, 0.036, 13.557], [-6.762, 1.542, 13.6], [0.003, 0.036, 13.557], [-2.235, 1.545, 13.609], [-4.478, 3.091, 13.552], [0.007, 3.088, 13.554], [-2.237, 4.639, 13.625], [-6.705, 3.097, 11.415], [-4.47, -1.548, 11.415], [-6.705, 0.0, 11.415], [-8.94, 1.548, 11.415], [-2.235, 0.0, 11.415], [-4.47, 1.548, 11.415], [-8.94, -1.548, 11.415], [-2.235, 3.097, 11.415], [-6.705, 1.548, 9.141], [-4.47, 3.097, 9.141], [-6.705, -1.548, 9.141], [-8.94, 0.0, 9.141], [-2.235, 4.645, 9.141], [-4.47, 0.0, 9.141], [-8.94, -3.097, 9.141], [-2.235, 1.548, 9.141], [-6.705, 0.0, 7.0], [-4.47, 1.548, 7.0], [-6.705, 3.097, 7.0], [-8.94, -1.548, 7.0], [-2.235, 3.097, 7.0], [-4.47, -1.548, 7.0], [-8.94, 1.548, 7.0], [-2.235, 0.0, 7.0]]}, "structure_after_dft": {"cell_A": [[0.0, 6.194, 0.0], [-8.94, -3.097, 0.0], [0.0, 0.0, 27.714]], "symbols": ["Ga", "Ga", "S", "S", "Ga", "Ga", "S", "S", "Ga", "Ga", "S", "S", "Ga", "Ga", "S", "S", "Ga", "Ga", "S", "S", "Mo", "Mo", "Mo", "Mo", "Mo", "Mo", "Mo", "Mo", "Mo", "Mo", "Mo", "Mo", "Mo", "Mo", "Mo", "Mo", "Mo", "Mo", "Mo", "Mo", "Mo", "Mo", "Mo", "Mo", "Mo", "Mo", "Mo", "Mo", "Mo", "Mo", "Mo", "Mo"], "positions_A": [[-12.998, 2.612, 19.515], [-13.012, 2.64, 17.047], [-12.946, 4.647, 20.644], [-12.973, 4.671, 15.646], [-9.349, 2.612, 19.514], [-9.355, 2.639, 17.044], [-9.4, 4.647, 20.644], [-9.387, 4.67, 15.645], [-11.173, 5.672, 19.526], [-11.18, 5.524, 17.082], [-11.172, 7.772, 20.534], [-11.183, 7.696, 16.074], [-5.789, 2.604, 19.599], [-5.736, 2.543, 17.153], [-5.804, 4.676, 20.656], [-5.893, 4.606, 15.99], [-7.616, 5.701, 19.601], [-7.686, 5.647, 17.156], [-7.601, 7.774, 20.654], [-7.533, 7.702, 15.983], [-6.668, -1.568, 13.604], [-4.477, 0.036, 13.553], [-6.74, 1.527, 13.603], [0.003, 0.037, 13.552], [-2.234, 1.545, 13.614], [-4.481, 3.079, 13.558], [0.009, 3.08, 13.559], [-2.235, 4.632, 13.583], [-6.705, 3.097, 11.4], [-4.47, -1.548, 11.4], [-6.705, 0.0, 11.4], [-8.94, 1.548, 11.4], [-2.235, 0.0, 11.4], [-4.47, 1.548, 11.4], [-8.94, -1.548, 11.4], [-2.235, 3.097, 11.4], [-6.705, 1.548, 9.16], [-4.47, 3.097, 9.16], [-6.705, -1.548, 9.16], [-8.94, 0.0, 9.16], [-2.235, 4.645, 9.16], [-4.47, 0.0, 9.16], [-8.94, -3.097, 9.16], [-2.235, 1.548, 9.16], [-6.705, 0.0, 7.022], [-4.47, 1.548, 7.022], [-6.705, 3.097, 7.022], [-8.94, -1.548, 7.022], [-2.235, 3.097, 7.022], [-4.47, -1.548, 7.022], [-8.94, 1.548, 7.022], [-2.235, 0.0, 7.022]]}}, {"contact_thickness": "5 planes", "contact_strains": [0.0054, -0.0149], "area_A2": 55.37, "weight": 0.5, "values": {"electron_barrier_eV": 0.838, "hole_barrier_eV": 2.436, "work_function_of_slab_underside_eV": 4.7, "vacuum_level_change_on_adding_sheet_eV": -0.313, "rigid_work_of_separation_J_per_m2": 1.346, "spacing_between_outer_planes_A": 2.291}, "largest_force_eV_per_A": 0.02, "structure_from_learned_potential": {"cell_A": [[0.0, 6.194, 0.0], [-8.94, -3.097, 0.0], [0.0, 0.0, 29.963]], "symbols": ["Ga", "Ga", "S", "S", "Ga", "Ga", "S", "S", "Ga", "Ga", "S", "S", "Ga", "Ga", "S", "S", "Ga", "Ga", "S", "S", "Mo", "Mo", "Mo", "Mo", "Mo", "Mo", "Mo", "Mo", "Mo", "Mo", "Mo", "Mo", "Mo", "Mo", "Mo", "Mo", "Mo", "Mo", "Mo", "Mo", "Mo", "Mo", "Mo", "Mo", "Mo", "Mo", "Mo", "Mo", "Mo", "Mo", "Mo", "Mo", "Mo", "Mo", "Mo", "Mo", "Mo", "Mo", "Mo", "Mo"], "positions_A": [[-8.94, 4.058, 21.802], [-8.935, 3.966, 19.307], [-8.939, 6.185, 22.783], [-8.942, 6.141, 18.34], [-5.396, 4.114, 21.862], [-5.445, 4.093, 19.371], [-5.362, 6.197, 22.916], [-5.279, 6.167, 18.239], [-7.111, 7.253, 21.794], [-7.113, 7.28, 19.296], [-7.163, 9.271, 22.962], [-7.16, 9.299, 17.879], [-1.83, 4.156, 21.798], [-1.824, 4.189, 19.301], [-1.777, 6.175, 22.963], [-1.773, 6.198, 17.878], [-3.538, 7.217, 21.861], [-3.485, 7.188, 19.369], [-3.576, 9.294, 22.927], [-3.654, 9.263, 18.242], [-6.697, -1.556, 15.805], [-4.529, -0.008, 15.853], [-6.702, 1.584, 15.809], [0.0, -0.003, 15.86], [-2.241, 1.545, 15.802], [-4.411, 3.089, 15.852], [-0.001, 3.092, 15.878], [-2.241, 4.682, 15.81], [-6.705, 3.097, 13.663], [-4.47, -1.548, 13.663], [-6.705, 0.0, 13.663], [-8.94, 1.548, 13.663], [-2.235, 0.0, 13.663], [-4.47, 1.548, 13.663], [-8.94, -1.548, 13.663], [-2.235, 3.097, 13.663], [-6.705, 1.548, 11.4], [-4.47, 3.097, 11.4], [-6.705, -1.548, 11.4], [-8.94, 0.0, 11.4], [-2.235, 4.645, 11.4], [-4.47, 0.0, 11.4], [-8.94, -3.097, 11.4], [-2.235, 1.548, 11.4], [-6.705, 0.0, 9.144], [-4.47, 1.548, 9.144], [-6.705, 3.097, 9.144], [-8.94, -1.548, 9.144], [-2.235, 3.097, 9.144], [-4.47, -1.548, 9.144], [-8.94, 1.548, 9.144], [-2.235, 0.0, 9.144], [-6.705, -1.548, 7.0], [-4.47, 0.0, 7.0], [-6.705, 1.548, 7.0], [-8.94, -3.097, 7.0], [-2.235, 1.548, 7.0], [-4.47, 3.097, 7.0], [-8.94, 0.0, 7.0], [-2.235, 4.645, 7.0]]}, "structure_after_dft": {"cell_A": [[0.0, 6.194, 0.0], [-8.94, -3.097, 0.0], [0.0, 0.0, 29.963]], "symbols": ["Ga", "Ga", "S", "S", "Ga", "Ga", "S", "S", "Ga", "Ga", "S", "S", "Ga", "Ga", "S", "S", "Ga", "Ga", "S", "S", "Mo", "Mo", "Mo", "Mo", "Mo", "Mo", "Mo", "Mo", "Mo", "Mo", "Mo", "Mo", "Mo", "Mo", "Mo", "Mo", "Mo", "Mo", "Mo", "Mo", "Mo", "Mo", "Mo", "Mo", "Mo", "Mo", "Mo", "Mo", "Mo", "Mo", "Mo", "Mo", "Mo", "Mo", "Mo", "Mo", "Mo", "Mo", "Mo", "Mo"], "positions_A": [[-8.931, 4.105, 21.767], [-8.941, 3.985, 19.322], [-8.931, 6.205, 22.773], [-8.94, 6.151, 18.298], [-5.377, 4.134, 21.83], [-5.444, 4.1, 19.383], [-5.356, 6.207, 22.884], [-5.298, 6.158, 18.209], [-7.108, 7.239, 21.752], [-7.115, 7.278, 19.284], [-7.157, 9.275, 22.881], [-7.154, 9.313, 17.893], [-1.815, 4.143, 21.752], [-1.828, 4.179, 19.286], [-1.765, 6.178, 22.882], [-1.79, 6.215, 17.895], [-3.544, 7.23, 21.829], [-3.5, 7.193, 19.381], [-3.566, 9.302, 22.884], [-3.647, 9.255, 18.215], [-6.699, -1.562, 15.8], [-4.494, -0.017, 15.828], [-6.704, 1.584, 15.792], [0.001, 0.003, 15.836], [-2.244, 1.535, 15.8], [-4.443, 3.08, 15.83], [-0.0, 3.086, 15.814], [-2.238, 4.682, 15.792], [-6.705, 3.097, 13.651], [-4.47, -1.548, 13.651], [-6.705, 0.0, 13.651], [-8.94, 1.548, 13.651], [-2.235, 0.0, 13.651], [-4.47, 1.548, 13.651], [-8.94, -1.548, 13.651], [-2.235, 3.097, 13.651], [-6.705, 1.548, 11.414], [-4.47, 3.097, 11.414], [-6.705, -1.548, 11.414], [-8.94, 0.0, 11.414], [-2.235, 4.645, 11.414], [-4.47, 0.0, 11.414], [-8.94, -3.097, 11.414], [-2.235, 1.548, 11.414], [-6.705, 0.0, 9.173], [-4.47, 1.548, 9.173], [-6.705, 3.097, 9.173], [-8.94, -1.548, 9.173], [-2.235, 3.097, 9.173], [-4.47, -1.548, 9.173], [-8.94, 1.548, 9.173], [-2.235, 0.0, 9.173], [-6.705, -1.548, 7.05], [-4.47, 0.0, 7.05], [-6.705, 1.548, 7.05], [-8.94, -3.097, 7.05], [-2.235, 1.548, 7.05], [-4.47, 3.097, 7.05], [-8.94, 0.0, 7.05], [-2.235, 4.645, 7.05]]}}], "notes_on_the_results": {"notes": ["the sheet is chemically bound, by over 1 J/m², so mixed states may lie in its gap, and the barriers only say where the free sheet's edges would lie"]}, "run_times": ["starting structure from the learned potential PET-MAD, 2 runs (52 to 60 atoms): 31 to 65 s each on 16 vCPUs (AMD EPYC).", "r²SCAN+rVV10 relaxation in our DFT code, 2 runs (52 to 60 atoms): 215 to 329 s each on 16 vCPUs (AMD EPYC, Intel Xeon).", "r²SCAN+rVV10 single point in our DFT code, 2 runs (52 to 60 atoms): 94 to 117 s each on 16 vCPUs (AMD EPYC).", "r²SCAN+rVV10 single points on the whole and its two parts in our DFT code, 2 runs (52 to 60 atoms): 185 to 251 s each on 16 vCPUs (Intel Xeon)."]}